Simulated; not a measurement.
{"material": "amorphous Ti₉₁Al₉ oxide", "nominal_atomic_percent": {"Al": 3.05, "O": 66.16, "Ti": 30.8}, "how_its_cells_were_made": "The learned potential PET-MAD-S 1.6 cooled 6 melts of about 100 atoms (starting temperature 2800 to 3200 K) at 61 to 71 K/ps, with its pressure corrected to DFT's, to 45% of their starting temperature, and then to 300 K in a few ps. VASP, in r²SCAN+rVV10 without spin, then relaxed each glass's atoms and volume at 0 K. Springs kept the hot anions from pairing. So fast a quench leaves more disorder than a real glass has, and the composition may really crystallise or unmix.", "cell": "Number 6 of 6. One cell's values scatter about the glass's.", "atoms_in_the_cell": {"Al": 2, "O": 65, "Ti": 31}, "structure": {"method": "A learned potential's quench, last relaxed in r²SCAN+rVV10 by our DFT code.", "cubic_cell_side_angstrom": 10.27, "positions_angstrom": {"Al": [[4.64, 4.43, 2.61], [2.14, 6.03, 8.57]], "O": [[6.39, 0.96, 0.2], [5.24, 5.31, 1.1], [9.11, 1.94, 10.04], [5.76, 7.73, 1.25], [4.02, 7.64, 5.9], [7.36, 4.62, 6.96], [7.72, 5.88, 1.75], [1.36, 3.05, 5.86], [0.53, 4.89, 1.28], [1.22, 1.67, 8.17], [8.38, 4.46, 9.51], [4.9, 2.72, 1.78], [3.31, 8.74, 3.45], [8.16, 3.04, 4.53], [1.57, 6.88, 3.07], [2.55, 9.6, 8.53], [6.08, 9.82, 6.9], [5.43, 8.66, 9.28], [8.74, 6.73, 8.28], [9.74, 8.63, 3.1], [3.48, 2.13, 6.35], [3.47, 0.75, 0.38], [7.56, 5.6, 4.8], [7.61, 1.29, 8.12], [2.76, 1.25, 3.12], [5.84, 6.11, 8.97], [1.41, 10.08, 1.42], [0.89, 4.54, 9.14], [7.89, 10.26, 4.99], [8.49, 3.35, 1.72], [4.49, 3.39, 4.27], [5.01, 0.06, 2.37], [2.48, 4.83, 7.29], [0.4, 1.04, 4.51], [6.38, 4.42, 3.26], [6.18, 3.42, 9.49], [10.0, 7.67, 0.38], [0.1, 9.94, 9.48], [4.53, 6.18, 3.37], [1.12, 7.43, 8.1], [6.6, 8.17, 3.76], [1.16, 2.47, 0.75], [4.92, 5.05, 6.18], [3.27, 8.26, 0.71], [3.45, 3.21, 9.68], [5.24, 0.71, 4.75], [2.93, 5.85, 10.13], [9.34, 2.84, 7.58], [4.94, 1.09, 8.49], [6.21, 2.61, 6.51], [9.79, 5.68, 3.73], [1.54, 7.69, 5.46], [3.62, 7.15, 8.2], [7.25, 1.15, 2.9], [2.88, 4.34, 2.13], [9.59, 0.97, 2.35], [2.44, 5.11, 4.6], [10.11, 0.15, 6.74], [8.27, 9.74, 0.84], [2.61, 10.02, 6.05], [9.06, 7.76, 5.68], [6.74, 7.36, 6.64], [0.57, 3.27, 3.3], [8.28, 9.26, 8.19], [10.07, 5.22, 6.49]], "Ti": [[1.38, 1.1, 6.15], [6.22, 6.75, 2.62], [5.03, 1.24, 6.62], [6.67, 5.09, 10.2], [9.95, 9.21, 1.37], [4.74, 2.06, 10.2], [8.48, 6.09, 6.55], [3.17, 3.96, 5.82], [7.97, 1.26, 1.11], [0.63, 3.87, 7.34], [6.36, 10.05, 8.87], [7.71, 8.98, 6.43], [7.52, 3.14, 8.11], [6.34, 9.95, 3.64], [1.26, 4.98, 3.05], [4.45, 1.71, 3.29], [9.47, 0.91, 8.25], [5.13, 6.62, 7.11], [4.5, 7.18, 10.21], [8.28, 4.67, 3.11], [2.26, 4.18, 0.38], [0.08, 7.43, 4.26], [9.7, 3.7, 0.3], [9.8, 8.02, 8.9], [3.11, 7.15, 4.21], [8.82, 1.37, 4.13], [1.86, 0.52, 9.56], [1.03, 1.73, 2.51], [2.54, 8.42, 6.94], [3.24, 9.63, 1.84], [6.45, 4.1, 5.22]]}}, "density": {"method": "The volume that VASP's r²SCAN+rVV10 gave after the learned potential's quench.", "known_error": "It was 4% from the measured density (root mean square) in 45 oxide glasses and dense films.", "g_per_cm3": 3.95}, "thermal_conductivity": {"method": "Calculated by the harmonic theory of Allen and Feldman, in r²SCAN+rVV10 without spin, by our plane-wave PAW DFT code. That relaxed the cell's atoms again at its volume, to 0.003 eV/Å, and found its force constants by perturbation theory, at 500 eV and Γ. They were interpolated to 4×4×4 wavevectors, with the long-ranged forces of the Born charges. A mode's diffusivity sums its couplings to the others by the heat flux, and we gave that sum's delta function a Gaussian's standard deviation of 1.3 meV, which is four spacings of the lower half of the modes. The modes have Bose–Einstein statistics, and the structure is frozen at every temperature. Anharmonicity, the long free paths of sound waves, any electrons' heat and a film's interfaces are left out.", "known_error": "It usually reads low, and it failed its check on films. For about 55 bulk oxide glasses at room temperature, it gave a median 0.8 of the measured value, and 0.65 to 1.1 for eight in ten. About a quarter of those were measured as diffusivities, which we multiplied by our own heat capacities. For 19 oxide and nitride films the median was 0.8 too, but that range was 0.5 to 1.6, and it predicted the changes between one laboratory's films no better than assuming none. In–Zn and In–Ga–Zn oxides read 0.45 to 0.75, and no oxide of Hf or Zr could be checked. Other temperatures are nearly unchecked, and the cold values can be much lower still, as Si₃N₄'s was at 100 K.", "at_300_k_w_per_m_k": 1.22, "along_x_y_and_z_at_300_k_w_per_m_k": [1.21, 1.27, 1.18], "by_temperature_w_per_m_k": {"100 K": 0.526, "150 K": 0.788, "200 K": 0.982, "250 K": 1.12, "300 K": 1.22, "400 K": 1.35, "500 K": 1.42, "600 K": 1.46}}, "dielectric_response": {"method": "Perturbation theory in r²SCAN+rVV10 by our DFT code, on a shifted 2×2×2 mesh, with the ions' part from the harmonic modes at Γ. One soft mode can dominate that part in a cell.", "known_error": "These weren't themselves checked against measurements. In 356 oxide cells both constants were a median 2% above those of a method in VASP, whose static constant erred by about 25% against measured oxides. That one was 1.6 to 1.8 times too high for five of nine films with much La or Zr, and only 0.4 to 0.6 of the four highest measured constants, those of Nb₂O₅, SrTa₂O₆, LaLuO₃ and a bismuth borate.", "electronic_dielectric_constant": 5.62, "static_dielectric_constant": 31.4, "mean_born_charges_e": {"Al": 3.38, "O": -2.66, "Ti": 5.36}}, "run_times": ["r²SCAN+rVV10 relaxation, perturbation theory with a field and Allen–Feldman sums in our DFT code (98 atoms): 502 s on 16 vCPUs (AMD EPYC)."]}